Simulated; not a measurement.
{"formula": "MnGe(BO3)2", "space_group": "R-3", "property": "infrared spectrum", "method": {"name": "r²SCAN+U (U = 1.7 eV on Mn), from the harmonic vibrations at Γ and the Born charges, with those charges from Berry phases, and with the electronic permittivity in HSE06", "program": "dft", "known_error": "In our tests of r²SCAN on 200 measured infrared and Raman lines of 41 crystals, half of the frequencies were within 1.6% and nine in ten within 7%, soft ones worst, but no intensity was compared with a measurement; none of those tests was on a magnet."}, "notes": ["In our tests HSE06's electronic permittivity was 5% below the measured one in MnO, and 7 to 25% below PBEsol+U's in four oxides.", "By symmetry, the optical modes are 4Ag + 4Eg, seen in Raman spectra alone; and 5Au + 5Eu, seen in infrared spectra alone.", "Only a few kinds of bond are examined in naming a mode's motion, so it may also stretch others.", "The magnetic order has less symmetry than the atoms, and the modes are averaged over its domains, so any splitting that it causes is left out.", "The lines are at their harmonic, transverse frequencies. Stability away from Γ wasn't calculated. Intensities are areas, averaged over directions and for a mole of the formula as it's written. A relative one has the largest as 100, and is null where symmetry forbids the line. Brackets give the direction of the field that is absorbed. Only the main shares of the kinetic energy are given.", "The remaining notes are on the crystal's structure and ground state.", "In our tests on oxides of divalent Mn or Ni, the gap in r²SCAN with a U was mostly too narrow, by up to 1.8 eV.", "r²SCAN+U can choose the wrong magnetic order, or give one to a crystal that really has none."], "values": {"infrared_active_lines": 10, "strongest_line_cm-1": 1245, "its_intensity_km_per_mol": 5250, "total_intensity_km_per_mol": 8562, "highest_polar_longitudinal_frequency_cm-1": 1419, "lines": [{"frequency_cm-1": 182, "symmetry": "Eu (⊥ c)", "relative_intensity": 4, "raman_active": false, "kinetic_energy": "Mn 73%"}, {"frequency_cm-1": 205, "symmetry": "Au (∥ c)", "relative_intensity": 6, "raman_active": false, "kinetic_energy": "Mn 66%, O 31%"}, {"frequency_cm-1": 263, "symmetry": "Eg", "relative_intensity": null, "raman_active": true, "kinetic_energy": "O 88%", "motion": "shifts BO₃ groups"}, {"frequency_cm-1": 289, "symmetry": "Eu (⊥ c)", "relative_intensity": 6, "raman_active": false, "kinetic_energy": "O 75%, Ge 22%", "motion": "turns BO₃ groups"}, {"frequency_cm-1": 344, "symmetry": "Au (∥ c)", "relative_intensity": 2, "raman_active": false, "kinetic_energy": "Ge 53%, O 34%"}, {"frequency_cm-1": 368, "symmetry": "Ag", "relative_intensity": null, "raman_active": true, "kinetic_energy": "O 86%"}, {"frequency_cm-1": 393, "symmetry": "Eu (⊥ c)", "relative_intensity": 24, "raman_active": false, "kinetic_energy": "O 56%, Ge 36%", "motion": "stretches Ge–O"}, {"frequency_cm-1": 408, "symmetry": "Eg", "relative_intensity": null, "raman_active": true, "kinetic_energy": "O 95%", "motion": "turns BO₃ groups"}, {"frequency_cm-1": 425, "symmetry": "Au (∥ c)", "relative_intensity": 2, "raman_active": false, "kinetic_energy": "O 68%, Ge 16%, B 15%", "motion": "turns BO₃ groups"}, {"frequency_cm-1": 480, "symmetry": "Ag", "relative_intensity": null, "raman_active": true, "kinetic_energy": "O 71%, B 29%"}, {"frequency_cm-1": 663, "symmetry": "Eg", "relative_intensity": null, "raman_active": true, "kinetic_energy": "O 92%", "motion": "bends BO₃ groups"}, {"frequency_cm-1": 690, "symmetry": "Eu (⊥ c)", "relative_intensity": 5, "raman_active": false, "kinetic_energy": "O 90%", "motion": "bends BO₃ groups"}, {"frequency_cm-1": 711, "symmetry": "Au (∥ c)", "relative_intensity": 13, "raman_active": false, "kinetic_energy": "B 70%, O 28%", "motion": "bends BO₃ groups"}, {"frequency_cm-1": 741, "symmetry": "Ag", "relative_intensity": null, "raman_active": true, "kinetic_energy": "B 58%, O 42%", "motion": "bends BO₃ groups"}, {"frequency_cm-1": 962, "symmetry": "Ag", "relative_intensity": null, "raman_active": true, "kinetic_energy": "O 100%", "motion": "stretches B–O symmetrically"}, {"frequency_cm-1": 967, "symmetry": "Au (∥ c)", "relative_intensity": 0, "raman_active": false, "kinetic_energy": "O 99%", "motion": "stretches B–O symmetrically"}, {"frequency_cm-1": 1242, "symmetry": "Eg", "relative_intensity": null, "raman_active": true, "kinetic_energy": "B 76%, O 24%", "motion": "stretches B–O antisymmetrically"}, {"frequency_cm-1": 1245, "symmetry": "Eu (⊥ c)", "relative_intensity": 100, "raman_active": false, "kinetic_energy": "B 74%, O 26%", "motion": "stretches B–O antisymmetrically"}]}, "structure": {"cell": {"a": 4.635, "c": 14.838}, "sites": [["Mn", "3a", 0, 0, 0], ["Ge", "3b", 0, 0, 0.5], ["B", "6c", 0, 0, 0.2387], ["O", "18f", 0.0218, 0.3873, 0.9081]], "relaxed_in": "r²SCAN+U (U = 1.7 eV on Mn)", "starting_structure": "a calculated one from the Open Quantum Materials Database"}, "ground_state": {"method": "r²SCAN+U", "program": "dft", "energy_above_hull_meV_per_atom": 0, "magnetic_order": "antiferromagnetic"}, "notes_on_the_results": {"notes": ["The Born charges, as means over directions and each element's atoms, are 2.56 for Mn, 4.15 for Ge, 2.26 for B and −1.87 for O. A line's dipole needn't follow from the mean Born charges, since their principal values run from 0.94 to 2.93 for B and from −2.64 to −1.17 for O."]}, "run_times": {"this_property": ["r²SCAN+U finite-difference Γ-point phonons with their ground state (20 atoms, 60 k-points, spin-polarised): 3.2 min on 16 vCPUs (AMD EPYC).", "r²SCAN+U single point with Berry-phase polarisation, 31 runs (20 atoms, 80 k-points, spin-polarised): 8 to 17 s each on 16 vCPUs (AMD EPYC), summing to 7.1 min.", "HSE06 single point (20 atoms, 18 k-points, spin-polarised): 16 s on 16 vCPUs (AMD EPYC).", "HSE06 DFPT permittivity and Born charges with their ground state (20 atoms, 18 k-points, further k-points of its own for the field's response, spin-polarised): 4.4 min on 16 vCPUs (AMD EPYC).", "Together these used 4.0 vCPU-hours."]}}